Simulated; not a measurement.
{"formula": "Ba6Sr2Ni", "space_group": "Fm-3m", "property": "a calculation that gave no result", "of": {"calculation": "magnetocrystalline anisotropy", "settings": {"functional": "r2SCAN", "self-consistent": false}}, "method": {"name": "magnetocrystalline anisotropy, for the crystal as relaxed in r²SCAN", "program": "dft"}, "notes": ["The remaining notes are on the crystal's structure and ground state.", "r²SCAN can give a metal moments that are too large, or that the real one lacks, and can choose the wrong order."], "caution": "The crystal's structure or ground state is in some doubt; see the notes after the results.", "structure": {"cell": {"a": 12.738}, "sites": [["Ba", "24e", 0.2421, 0, 0], ["Sr", "8c", 0.25, 0.25, 0.25], ["Ni", "4a", 0, 0, 0]], "relaxed_in": "r²SCAN", "starting_structure": "a calculated one from the Alexandria database"}, "ground_state": {"method": "r²SCAN", "program": "dft", "energy_above_hull_meV_per_atom": 34, "magnetic_order": "ferromagnetic", "kind_of_order_is_decided_in_this_method": false}, "notes_on_the_results": {"notes": ["No orbital moments are given, since the spins' response to spin–orbit coupling could not be solved. By its cubic symmetry the crystal has no anisotropy of second order.", "The remaining notes are on the crystal's structure and ground state.", "The magnetic order is undecided, since no order with opposed spins was tried."]}, "run_times": {"this_calculation": ["r²SCAN single point with force-theorem magnetic anisotropy, stopped by an error (9 atoms, 4×4×4 k-mesh, spin-polarised): 46 s on 16 vCPUs (AMD EPYC)."]}}